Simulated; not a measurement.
{"material": "SnS₂ on GeI₂", "family": "stacked monolayers of unlike semiconductors", "design": {"first": "GeI2", "second": "SnS2"}, "what": "The band offsets of one monolayer on another. The barrier for an electron is the second sheet's conduction edge less the first's, and for a hole the first's valence edge less the second's. Where a sheet's two faces are of different elements, the one named last faces the other sheet. A polar sheet's free structure may be given either way up. No sheet's stability was tested. Structures are Cartesian, in Å.", "method": "Each free sheet is relaxed in r²SCAN+rVV10 within its structure type, after a rough relaxation in PBEsol. Its band edges against the vacuum are HSE06's, with r²SCAN's shift by spin–orbit coupling. A slightly strained common cell, relaxed in r²SCAN+rVV10, adds the dipole that joining makes. It stands for a twisted or incommensurate stack, on which the spacing and binding depend. The sheets' mixing of states and screening of each other are left out, as are excitons, and an alloy is one ordered cell. All is in VASP, without spin polarisation.", "check_against_measurements": {"summary": "No barrier for electrons was scored against a measurement in this family. Five between dichalcogenides of Mo, W or Pt were missed by 0.07 eV on average (Baranowski 2017, Li 2021, Catanzaro 2023, Zhao 2024, Zhang 2025). The one that was found for another sheet, from MoS₂ into BN, is converted from two measurements for holes that disagree (Xing 2020, Huberich 2026), and the calculation is 1.3 eV under their mean. The barrier for holes failed its check, mostly through doubtful measurements that it missed by up to 2.8 eV, as from WSe₂ into SnS₂ (Zribi 2019). It was 0.4 to 0.5 eV too small into BN from three dichalcogenides (Ulstrup 2019, Sushko 2020, Magorrian 2022), and 0.4 too large from MoSe₂ into PbI₂ (Xiao 2020). From WS₂ into GaS it is 0.97 eV, against 0.58 for stoichiometric GaS and 0.92 for a sulphur-poor film (Lu 2021). The least change below is a guess from those misses. No binding energy was checked.", "properties": {"barrier for electrons": {"bar": "unchecked", "least_change_taken_as_resolved": "0.6 eV"}}, "failed": {"barrier for holes": "an error in a change of 1.12 eV, against a bar of 0.35 and 1.07 for predicting no change, mostly through three doubtful measurements among nine"}}, "first": {"name": "GeI2", "formula": "GeI2", "structure_type": "octahedra, like CdI₂", "edges_against_the_facing_vacuum_eV": {"r2SCAN": {"valence": -6.037, "conduction": -3.591}, "HSE06": {"valence": -6.323, "conduction": -3.517}, "HSE06_with_spin_orbit_shift": {"valence": -6.225, "conduction": -3.56}}, "edges_in_this_cell's_zone": ["0.31 Å⁻¹ from Γ", "Γ"], "gap_eV": 2.665, "least_direct_gap_eV": 3.06, "vacuum_rise_from_far_to_facing_side_eV": -0.0, "before_relaxing": {"symbols": ["I", "Ge", "I"], "cell": [[3.7037, 0.0, 0.0], [-1.85185, 3.207498, 0.0], [0.0, 0.0, 16.922763]], "positions": [[-0.0, 2.138332, 7.0], [0.0, 0.0, 8.461381], [1.85185, 1.069166, 9.922763]]}, "relaxed": {"symbols": ["I", "Ge", "I"], "cell": [[4.22701, 0.0, 0.0], [-2.113505, 3.660698, 0.0], [0.0, 0.0, 17.496438]], "positions": [[-0.0, 2.440465, 7.0], [-0.0, 0.0, 8.748219], [2.113505, 1.220233, 10.496438]]}}, "second": {"name": "SnS2", "formula": "SnS2", "structure_type": "octahedra, like CdI₂", "edges_against_the_facing_vacuum_eV": {"r2SCAN": {"valence": -7.094, "conduction": -5.125}, "HSE06": {"valence": -7.396, "conduction": -4.936}, "HSE06_with_spin_orbit_shift": {"valence": -7.391, "conduction": -4.934}}, "edges_in_this_cell's_zone": ["0.28 Å⁻¹ from Γ", "M"], "gap_eV": 2.457, "least_direct_gap_eV": 2.74, "vacuum_rise_from_far_to_facing_side_eV": 0.0, "before_relaxing": {"symbols": ["S", "Sn", "S"], "cell": [[3.4892, 0.0, 0.0], [-1.7446, 3.021736, 0.0], [0.0, 0.0, 16.753491]], "positions": [[-0.0, 2.014491, 7.0], [0.0, 0.0, 8.376745], [1.7446, 1.007245, 9.753491]]}, "relaxed": {"symbols": ["S", "Sn", "S"], "cell": [[3.656027, 0.0, 0.0], [-1.828014, 3.166213, 0.0], [0.0, 0.0, 16.933342]], "positions": [[-0.0, 2.110808, 7.0], [-0.0, 0.0, 8.466671], [1.828014, 1.055404, 9.933342]]}}, "alignment": "type II, with electrons in SnS₂ and holes in GeI₂, 1.36 eV apart", "barriers_from_first_into_second_eV": {"electron": -1.302, "hole": 1.094}, "stack": {"principal_strains": [[-0.0006, -0.0006], [0.0006, 0.0006]], "spacing_A": 3.568, "rigid_binding_meV_per_A2": 11.08, "rise_of_second_sheet_by_the_dipole_eV": 0.071, "before_relaxing": {"symbols": ["I", "Ge", "I", "I", "Ge", "I", "I", "Ge", "I", "S", "Sn", "S", "S", "Sn", "S", "S", "Sn", "S", "S", "Sn", "S"], "cell": [[7.316727, 0.0, 0.0], [-3.658364, 6.336471, 0.0], [0.0, 0.0, 23.96678]], "positions": [[2.438909, 4.224314, 7.0], [-0.0, 4.224314, 8.748219], [1.219455, 2.112157, 10.496438], [2.438909, 0.0, 7.0], [0.0, 0.0, 8.748219], [-2.438909, 4.224314, 10.496438], [-1.219455, 2.112157, 7.0], [3.658364, 2.112157, 8.748219], [4.877819, 0.0, 10.496438], [0.309999, 2.282157, 16.96678], [-1.519182, 3.338236, 15.500109], [5.797545, 1.226078, 14.033438], [3.968363, 2.282157, 16.96678], [2.139182, 3.338236, 15.500109], [2.139181, 1.226078, 14.033438], [-1.519183, 5.450393, 16.96678], [0.31, 0.17, 15.500109], [3.968363, 4.394314, 14.033438], [2.139181, 5.450393, 16.96678], [3.968364, 0.17, 15.500109], [0.309999, 4.394314, 14.033438]]}, "relaxed": {"symbols": ["I", "Ge", "I", "I", "Ge", "I", "I", "Ge", "I", "S", "Sn", "S", "S", "Sn", "S", "S", "Sn", "S", "S", "Sn", "S"], "cell": [[7.316727, 0.0, 0.0], [-3.658364, 6.336471, 0.0], [0.0, 0.0, 24.001959]], "positions": [[2.440639, 4.224204, 7.0], [-0.000936, 4.223726, 8.75258], [1.214946, 2.116254, 10.499047], [2.438069, 0.001384, 7.000105], [0.000123, 0.000171, 8.748768], [-2.431481, 4.223224, 10.493443], [6.096649, 2.11081, 7.000457], [3.658886, 2.112217, 8.748946], [4.875462, -0.003116, 10.501865], [0.312025, 2.282854, 17.001211], [-1.518751, 3.33764, 15.534044], [5.800855, 1.230332, 14.064617], [3.968967, 2.282561, 17.001628], [2.138479, 3.33861, 15.534505], [2.144088, 1.221048, 14.067823], [-1.519349, 5.449502, 17.001586], [0.309253, 0.170116, 15.535176], [3.961617, 4.395079, 14.073108], [2.137408, 5.452401, 17.001959], [3.96748, 0.169755, 15.533521], [0.309203, 4.392996, 14.060416]]}}, "run_times": ["r²SCAN+rVV10 relaxation of a free sheet in VASP, on 8×8 k-points (3 atoms): 462 s on 16 vCPUs (AMD EPYC).", "r²SCAN and HSE06 bands of a free sheet in VASP, on 12×12 k-points (3 atoms): 121 s on 16 vCPUs (AMD EPYC).", "r²SCAN bands of a free sheet with spin–orbit coupling in VASP, on 24×24 k-points (3 atoms): 313 s on 16 vCPUs (AMD EPYC).", "r²SCAN+rVV10 relaxation of a free sheet in VASP, on 9×9 k-points (3 atoms): 256 s on 16 vCPUs (AMD EPYC).", "r²SCAN and HSE06 bands of a free sheet in VASP, on 18×18 k-points (3 atoms): 174 s on 16 vCPUs (Intel Xeon).", "r²SCAN bands of a free sheet with spin–orbit coupling in VASP, on 36×36 k-points (3 atoms): 240 s on 16 vCPUs (Intel Xeon).", "r²SCAN+rVV10 search for the stack's spacing in VASP, on 3×3 k-points (21 atoms): 771 s on 16 vCPUs (AMD EPYC).", "r²SCAN+rVV10 relaxation of the stack in VASP, on 3×3 k-points (21 atoms): 410 s on 16 vCPUs (Intel Xeon).", "r²SCAN+rVV10 energy and dipole of the stack in VASP, on 3×3 k-points (21 atoms): 213 s on 16 vCPUs (Intel Xeon).", "r²SCAN+rVV10 energy and dipole of the stack's lower sheet in VASP, on 3×3 k-points (9 atoms): 144 s on 16 vCPUs (AMD EPYC).", "r²SCAN+rVV10 energy and dipole of the stack's upper sheet in VASP, on 3×3 k-points (12 atoms): 172 s on 16 vCPUs (AMD EPYC)."]}